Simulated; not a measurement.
{"formula": "CdZnO2", "space_group": "P3m1", "property": "orbital make-up of the electronic states", "method": {"name": "r²SCAN, with Löwdin's projections of the states", "program": "our DFT code", "known_error": "In our tests on 61 crystals, our DFT code and VASP agreed within 0.05 eV on a centre and 1 point on a share nine times in ten, but another choice of orbitals often changes a share by 10 to 60% of itself, and typically moves a centre by 0.1 eV, or by 0.3 for an early metal's d and 0.7 for a metal's p."}, "notes": ["Our DFT code projects the states on free atoms' orbitals, made orthogonal by Löwdin's method, and our own script averages over energy, so counts and shares are approximate.", "A shell's centre is the mean energy of the middle 80% of its filled states, over all its element's atoms, and its marks are the means around their 10% and 90% points. Its count includes its share of the bonds, so a formally empty shell has one too.", "What a shell has below the lowest energy that is counted, as in the 2s bands of N, O and F, is left out, so its count can be short.", "In our tests against measurement (in arXiv:1505.05245 and arXiv:2007.11150), r²SCAN put the d states of Zn and Cd 1.6 to 3.2 eV too high.", "Energies are from the valence-band top, and states are counted down to −12 eV, or −17 for Cd 4d and Zn 3d. A shell may have gaps between its marks, so its centre is a mean and needn't be a level. Weight in a distant band can pull a mark far out, and the centre too.", "The shares of the highest filled and the lowest empty state are means over any states that are degenerate with them. Those within 0.3 eV can differ, since a flatter band nearby can outweigh that state.", "The remaining notes are on the crystal's structure and ground state.", "The gap of an oxide of Zn, Cd, In or tetravalent Sn in r²SCAN is often half the real one."], "caution": "Some of these results are doubtful; see the notes after them.", "values": {"filled_shells": {"Cd 4d": {"electrons_per_atom": 9.9, "centre_eV": -6.72, "lower_mark_eV": -7.3, "upper_mark_eV": -4.7}, "Zn 3d": {"electrons_per_atom": 9.9, "centre_eV": -4.61, "lower_mark_eV": -5.4, "upper_mark_eV": -2.4}, "O 2p": {"electrons_per_atom": 5.4, "centre_eV": -2.47, "lower_mark_eV": -5.9, "upper_mark_eV": -0.6}}, "shares_within_0.3_eV_of_the_valence_band_top_percent": {"O 2p": 82, "Zn 3d": 9, "Cd 4d": 8, "the rest": 2}, "shares_within_0.3_eV_of_the_conduction_band_bottom_percent": {"O 2p": 17, "Zn 3d": 1, "Cd 4d": 1, "the rest": 81}, "shares_of_the_highest_filled_state_percent": {"O 2p": 82, "Zn 3d": 9, "Cd 4d": 8, "the rest": 1}, "shares_of_the_lowest_empty_state_percent": {"O 2p": 3, "the rest": 96}}, "structure": {"cell": {"a": 3.381, "c": 5.623}, "sites": [["Cd", "1a", 0, 0, 0], ["Zn", "1b", "1/3", "2/3", 0.4928], ["O", "1a", 0, 0, 0.391], ["O", "1b", "1/3", "2/3", 0.8371]], "relaxed_in": "r²SCAN", "starting_structure": "a calculated one from the Materials Project"}, "ground_state": {"method": "r²SCAN", "program": "our DFT code", "energy_above_hull_meV_per_atom": 92, "magnetic_order": "none"}, "notes_on_the_results": {"notes": ["At the conduction-band bottom the band is so light that few k-points lie near it, so the shares within 0.3 eV of it may be off by 10 points.", "The rest of the states lies in shells that aren't named, such as most elements' outer s, or in no orbital, as between the atoms. At the conduction-band bottom it is so large that the named shells are a poor description. Most metals' empty p shells aren't projected on, so their neighbours' counts and shares take in part of that weight.", "The remaining notes are on the crystal's structure and ground state.", "Another structure of this formula, one from Alexandria in space group Pna2_1, lies 51 meV per atom below the crystal."]}, "run_times": {"this_property": ["Our DFT code, r²SCAN single point with density of states (4 atoms, 500 k-points, 3,610-point k-mesh for the density of states): 16 s on 4 vCPUs (AMD EPYC)."]}}